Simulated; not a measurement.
{"formula": "RbF", "space_group": "Fm-3m", "property": "the band gap in LAK, TASK, mTASK or HLE17, semilocal stand-ins for a hybrid", "method": {"name": "a meta-GGA made for gaps, starting from the crystal as relaxed in r²SCAN", "program": "VASP 6.6.1", "settings": {"functional": "HLE17"}, "run_in": "HLE17", "in_general": "Each meta-GGA is self-consistent on the ground state's structure and magnetic order, without spin–orbit coupling. In our tests against measured gaps, mean errors for s–p semiconductors and wide-gap insulators were: TASK +0.1 and −0.5 eV, mTASK +0.4 and +0.5, LAK −0.2 and −2.4, HLE17 −0.3 and −1.7, and r²SCAN −0.6 and −2.5. All were low for oxides with empty d shells, and TASK averaged −0.7 in oxides and fluorides. VASP gives the levels, and our own scripts find the band edges. Any check in GPAW calls Libxc through a wrapper of our own for LAK and HLE17, and makes some of its PAW files afresh.", "caveats": ["HLE17's authors scaled its exchange and correlation empirically, partly to match semiconductors' measured band gaps, and this crystal may have been among those used."]}, "structure": {"cell": {"a": 5.636}, "sites": [["Rb", "4a", 0, 0, 0], ["F", "4b", 0.5, 0.5, 0.5]], "relaxed_in": "r²SCAN", "starting_structure": "a measured one from the Crystallography Open Database"}, "values": {"band_gap_in_HLE17_in_eV": 7.74, "excess_of_the_least_direct_gap_over_the_band_gap_in_HLE17_in_eV": 0.03}, "notes_on_the_results": {"notes": ["Band gap in HLE17, by VASP, on the structure that r²SCAN gave: 7.74 eV, indirect, from X to Γ. The least direct gap is 7.77 eV, at Γ.", "Band gap in r²SCAN itself, by our DFT code in the ground state: 6.37 eV, indirect, from X to Γ."]}, "run_times": {"this_calculation": ["VASP, HLE17 ground state and band-edge search (2 atoms, 6×6×6 k-mesh): 34 s on 16 vCPUs (AMD EPYC)."]}}